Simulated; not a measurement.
{"formula": "Li3IrH6", "space_group": "Pnma", "property": "large polarons", "method": {"name": "r²SCAN, by Fröhlich's model and Feynman's solution of it, from the band masses, the Born charges and the vibrations at Γ", "program": "dft", "known_error": "In our tests on six simple semiconductors and halides, the electrons' coupling lay within 20% of the value that follows from measurements in five (listed by Devreese, arXiv:cond-mat/0004497) and was half of it in CuCl (whose measured phonon we took from memory), and holes, edges of d or f bands and compounds of Pb, Bi or Po weren't tested."}, "notes": ["Spin–orbit coupling is left out. Where an edge is made of the levels of Ir, other than s levels, it can change that carrier's mass severalfold, and the other values change with the mass.", "Masses are in electron masses, at the polar phonons' energy from each band edge, and α is the Fröhlich coupling. The model leaves out short-range forces, which can trap a carrier whatever its α.", "Here k is in the reciprocal vectors of the cell that is given.", "The remaining notes are on the crystal's structure and ground state.", "The gap in r²SCAN is typically 20 to 30% too narrow, by our tests.", "With spin–orbit coupling a gap in r²SCAN is usually too narrow, so it needn't be nearer the real one than the gap without."], "caution": "Some of these results are doubtful; see the notes after them.", "values": {"electron_frohlich_coupling": null, "electron_polaron_binding_meV": null, "electron_polaron_mass_m_e": null, "hole_frohlich_coupling": null, "hole_polaron_binding_meV": null, "hole_polaron_mass_m_e": null, "mean_longitudinal_polar_phonon_meV": null}, "structure": {"cell": {"a": 8.464, "b": 4.742, "c": 8.501}, "sites": [["Li", "4c", 0.0401, 0.25, 0.1323], ["Li", "4c", 0.2292, 0.25, 0.7435], ["Li", "4c", 0.3977, 0.25, 0.0227], ["Ir", "4c", 0.2245, 0.25, 0.3971], ["H", "4c", 0.115, 0.25, 0.5585], ["H", "4c", 0.3294, 0.25, 0.2346], ["H", "8d", 0.1037, 0.0071, 0.3241], ["H", "8d", 0.1559, 0.5033, 0.9688]], "relaxed_in": "r²SCAN", "starting_structure": "a calculated one from the Materials Project"}, "ground_state": {"method": "r²SCAN", "program": "dft", "energy_above_hull_meV_per_atom": 0, "magnetic_order": "none"}, "notes_on_the_results": {"notes": ["A vibration at Γ is imaginary, at 189i cm⁻¹, so the crystal would distort. That vibration's kinetic energy is 88% H.", "ε∞ is 3.74. What follows is for the undistorted crystal, and leaves out any vibration that stays imaginary with the long wave's own field. By the others, 1/ε∞ − 1/ε₀, as a mean over directions, is 0.174. The longitudinal polar modes that screen most lie between 32 and 233 meV. One mean stands for them only roughly. Of all this, only ε∞ counts as a value.", "Electrons, at a point near k = (0, 0.42, 0): the conductivity mass is 0.51, and α uses ⟨√m⟩² = 0.53. Summed over the polar modes, α is 2.08, and with a mean phonon of 56 meV the length √(ħ/2mω) is 11.3 Å. The polaron is bound by 120 meV, and its mass is 0.78. None of these numbers for the electrons counts as a value, since the crystal would distort.", "Holes, at Γ: the conductivity mass is 1.3, and α uses ⟨√m⟩² = 1.6. Summed over the polar modes, α is 3.56, and with a mean phonon of 56 meV the length √(ħ/2mω) is 6.5 Å. The polaron is bound by 212 meV, and its mass is 4.7. With the band's anisotropy, the coupling is taken to add to the polaron's mass as α = 4.89 would in a round band. By direction and band, the masses run from about 0.51 to 5.4 or more, so one mass stands for them only roughly. Another valley at a point near k = (0, 0.45, 0), 0.08 eV further from the gap, is left out. None of these numbers for the holes counts as a value, since the crystal would distort."]}, "run_times": {"this_property": ["r²SCAN DFPT Γ-point phonons, permittivity and Born charges with their ground state (40 atoms, 24 k-points, further k-points of its own for the field's response): 56 s on 16 vCPUs (AMD EPYC).", "r²SCAN single point with band energies, 5 runs (40 atoms, 24 k-points): from 6 s (bands at 18 k-points) to 14 s (bands at 98 k-points) on 16 vCPUs (AMD EPYC), summing to 43 s.", "Together these used 26 vCPU-minutes."]}}